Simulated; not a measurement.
{"fragment": "H", "formula": "H", "covered_by": "Cl*, 10 in the cell, or 7.3 a nm²", "face": "C54-TiSi₂(111)", "about": "Part of a network of reactions for the thermal atomic layer deposition of TiSi2 on itself. The slab was cut from the crystal at rev-vdW-DF2's lattice (a = 4.805, b = 8.267, c = 8.541 Å), and is 6.9 Å thick, with its lowest 42% of atoms held and Si outermost. In rev-vdW-DF2 it had the lowest surface energy of 26 endings of 9 low-index faces that aren't polar, each in its smallest cell, at chemical potentials midway between those of the film's equilibria with its two neighbouring solids. In rev-vdW-DF2's tests of this slab with Cl, CO and an adatom, a finer k-mesh than the energies' moved an energy of adsorption by up to 0.01 eV (1.1%), a wider cell (where the site was the same) by 0.006 eV (0.5%), and more held layers by 0.04 eV (3.5%), where the percentages are of those energies' mean size. The film is taken to be this form of the crystal, though it may grow in another, or be amorphous.", "method": "Plane-wave PAW DFT in our DFT code. rev-vdW-DF2 made the structures and vibrations, from starts that learned potentials proposed, and r²SCAN+rVV10, optB88-vdW and RPBE are single points on those structures. optB88-vdW is close kin to rev-vdW-DF2, so their agreement shows little. RPBE has no dispersion, so it binds large fragments too weakly, to the slab and to each other. A star marks what is adsorbed. Energies are electronic, with no zero-point energy unless they say so. PET-MAD ran with D3 dispersion. The slab is Ti24Si48, with its lowest 30 atoms held, in a cell of 1.36 nm² by 22.5 Å, with a dipole correction. Its k-mesh is 2×2 shifted for structures and 3×3 for energies, which are extrapolated from a Gaussian smearing of 0.2 eV. Each energy had a search for lower electronic states. rev-vdW-DF2's also tested for a magnet, and the other methods have spin only where it found one. In a bond or a structure the slab's atoms are marked (s) and the layer's (l), and z is from the slab's highest atom under the layer alone. Atoms count as bonded within 1.22 times the sum of their covalent radii plus 0.1 Å, and hollows of different stacking aren't told apart. Wavenumbers are with the slab held still, so by the reduced mass the stretch of a bond to one of its atoms is too low, by up to about half where that atom is much the lighter. The layer is held still too, so the stretch of a heavy atom's bond to one of its light atoms can be several times too low. The layer's copies are spectators, and whatever the equation names is added to them. Every structure has that same count, which stay whole on the slab but are arranged anew, and its energy is taken against the layer alone, as its own search arranged it, which needn't be the lowest way. What is added can squeeze the spectators into the rest of a small cell, which can cost more than on a wide face at this coverage. Only a metal atom that is added, bare or in a complex, may bond to spectators, and not if one of its ligands is their like. Any other bond to one counts as another species, and so as another step. Whether such a layer would form, or last at a process's temperature, isn't tested here.", "the_layer_alone_in_rev-vdW-DF2": {"copies_by_their_bonds": {"Cl to 1 Si and 1 Ti": 5, "Cl to 1 Si": 4, "Cl to 1 Si and 2 Ti": 1}, "it_rebuilds_the_face": "It moves atoms of the slab by up to about 1.2 Å."}, "known_errors": ["Against 9 binding energies of H, O and small molecules on Ru, Rh and Ir, derived from measurements, the mean absolute error was 0.33 eV (29% of the mean size) in rev-vdW-DF2, 0.49 (43%) in r²SCAN+rVV10, 0.33 (29%) in optB88-vdW and 0.29 (25%) in RPBE. In rev-vdW-DF2, all of them were too strong. RPBE's error is mostly that of NH₃ and two alkanes, which it binds too weakly or not at all. In rev-vdW-DF2, 7 differences between them of over 0.2 eV (0.61 on average) were 25% off, and 100% had the right sign. So rev-vdW-DF2 missed our pass mark (0.2 eV and 25%, with differences under 50% off and 85% right in sign). Trends between faces are barely tested. No measured case had a halogen, a precursor or a large ligand, or was on Mo or a compound.", "That check is of clean faces. Among spectators only two values were checked, water's binding among O on Ru and CO's barrier to burning among O on Rh (with 0.44 of a layer, against the measured 0.5), and the mean absolute error was 0.18 eV (20% of the mean size) in rev-vdW-DF2, 0.33 (37%) in r²SCAN+rVV10, 0.18 (21%) in optB88-vdW and 0.27 (30%) in RPBE. These are too few for a pass.", "A lower arrangement may exist. A fragment that is no step's reactant has seldom had such a start.", "Of 161 random states and tops on covered faces, a search twice as long from another seed found one lower by over 0.1 eV for 29 (18%), by 1.12 eV at most, and only a higher one for 25. It found one for 1 of the 2 that had none.", "In 14 random cases with no spin in the narrower cells, VASP's r²SCAN+rVV10 gave the saddles' heights over their two ends within 0.008 eV of this program's on average (1.0% of their mean size), and 0.04 eV at worst."], "search": "The learned potential PET-MAD relaxed 68 starts, and then 32 changes to the lowest. Some were set aside, as a spectator rose out of contact with the slab (5 starts); it bonded to a spectator (2 starts). Another learned potential relaxed the lowest again. DFT relaxed 4 of the proposed structures.", "reaction": "0.5 H2(g) → H*", "its_energy_eV": {"covered": {"rev-vdW-DF2": -0.34, "r²SCAN+rVV10": -0.43, "optB88-vdW": -0.41, "RPBE": -0.29, "range": "0.14 eV, 38% of their mean size (0.09 eV without RPBE)", "signs": "agree"}, "clean": {"rev-vdW-DF2": -0.26, "r²SCAN+rVV10": -0.31, "optB88-vdW": -0.25, "RPBE": -0.13}}, "rise_from_the_clean_face_eV": {"rev-vdW-DF2": -0.08, "r²SCAN+rVV10": -0.12, "optB88-vdW": -0.16, "RPBE": -0.17, "range": "0.09 eV, 68% of their mean size (0.08 eV without RPBE)", "signs": "agree"}, "in_rev-vdW-DF2": {"bonded": "H to 1 Si and 1 Ti", "bonded_on_the_clean_face": "H to 1 Si and 1 Ti", "bonds_to_the_slab_Å": {"H1–Si(s)": [1.62], "H1–Ti(s)": [1.89]}, "bader_charge_e": -0.62, "work_function_eV": {"the_layer_alone": 5.39, "with_it": 5.49}, "wavenumbers_cm-1": "643 1266 1472", "to_the_nearest_spectators_Å": ["H1–Cl(l) 2.79", "H1–Cl(l) 2.80", "H1–Cl(l) 2.99"], "structure_Å": "H1 0.00 0.00 0.20; Ti(s) -0.46 -0.90 -1.39; Si(s) 1.59 0.22 0.06; Cl(l) 1.44 2.30 0.85; Cl(l) 2.14 -0.64 1.88; Cl(l) -1.04 -2.81 0.21"}, "notes_on_the_results": {"doubts": ["H*, with the layer, moves an atom of the slab by about 1.63 Å, so it doesn't simply lie on the face as that was cut."]}, "run_times": ["a search for a fragment's layers with the learned potential PET-MAD (96 atoms): 2,036 s on 16 vCPUs (AMD EPYC).", "anneals by molecular dynamics, and relaxations with a learned potential, and not DFT (82 atoms): 142 s on one shared H100.", "relaxations with a learned potential, and not DFT, 2 runs (82 to 83 atoms): 1 to 2 s each on one shared H100.", "rev-vdW-DF2 relaxation of a slab in our DFT code, 9 runs (82 to 83 atoms): 51 to 220 s each on 16 vCPUs (AMD EPYC, Intel Xeon).", "rev-vdW-DF2 single point on a slab in our DFT code, with a search for lower electronic states, 3 runs (82 to 83 atoms): 47 to 240 s each on 16 vCPUs (AMD EPYC, Intel Xeon).", "a search for a fragment's poses with the learned potential PET-MAD (73 atoms): 61 s on 16 vCPUs (AMD EPYC).", "a search for a fragment's poses among spectators with the learned potential PET-MAD (83 atoms): 284 s on 16 vCPUs (AMD EPYC).", "r²SCAN+rVV10 single point on a slab in our DFT code, with a search for lower electronic states, 2 runs (82 to 83 atoms): 152 to 284 s each on 16 vCPUs (AMD EPYC, Intel Xeon).", "optB88-vdW single point on a slab in our DFT code, with a search for lower electronic states, 2 runs (82 to 83 atoms): 35 to 47 s each on 16 vCPUs (AMD EPYC).", "RPBE single point on a slab in our DFT code, with a search for lower electronic states, 2 runs (82 to 83 atoms): 26 to 38 s each on 16 vCPUs (AMD EPYC).", "rev-vdW-DF2 force constants of an adsorbate by finite differences in our DFT code (83 atoms): 83 s on 16 vCPUs (AMD EPYC)."]}